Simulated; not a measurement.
{"material": "amorphous Si₈₆Ba₁₄ oxynitride with 57% N", "family": "silicate glasses and oxynitrides", "design": {"base": "Si", "second": "Ba", "second_percent": 14, "third": null, "third_percent": 0, "fourth": null, "fourth_percent": 0, "nitrogen": 57}, "nominal_atomic_percent": {"Ba": 5.72, "N": 33.71, "O": 25.43, "Si": 35.14}, "method": "The learned potential PET-MAD-S 1.6 cooled 6 melts of about 101 atoms (starting temperature 3500 to 4300 K) at 78 to 94 K/ps, with its pressure corrected to DFT's, to 45% of their starting temperature, and then to 300 K in a few ps. r²SCAN+rVV10 then relaxed each glass's atoms and volume at 0 K. Springs kept the hot anions from pairing. So fast a quench leaves more disorder than a real glass has, and the composition may really crystallise or unmix. VASP then calculated the cells in r²SCAN+rVV10 at one k-point, without spin. A cell counts as relaxed if no force is over 0.15 eV/Å. A learned potential proposes how the ions follow a strain or a field, and directions in which it slides are pinned. That can leave one cell's modulus a fifth too high. The moduli are Voigt's averages, an upper bound. Neighbours are counted within 1.32 times the cation's usual distance to its three nearest anions, and their means are over the cations. The mean bond length averages each kind of bond's median. The formation energy is from the elements' crystals and molecules, whose runs had their own cutoff and k-meshes, with no correction. The electrons' responses are plain r²SCAN's. The spectrum is of independent electrons on a finer mesh, with the empty bands raised by HSE06's shift. Tauc's line is fitted where α is 30,000 to 200,000 per cm, and no gap is given where it ends well below the cells' lowest transitions. The index is at 633 nm, from ε∞ in a finite field, with that spectrum's dispersion.", "check_against_measurements": {"summary": "Against measurements on dense films and bulk glasses of oxides and oxynitrides, this method's mean error, and its root-mean-square error in a change, were: density 1% low and 5% (45 cases); Young's modulus 18% low and 21% (29 cases); index 1% high and 3% (34 cases); dielectric constant κ 3% low and 37% (76 cases); Tauc gap 13% low and 23% (31 cases, and 1 with no value). Over amorphous materials of all sorts, they were 1% high and 2% for 50 bond lengths, and 1% high and 13% for 53 coordination numbers. No formation energy or thermal conductivity was compared.", "properties": {"density": {"bar": "met", "least_change_taken_as_resolved": "12%"}, "Young's modulus": {"bar": "missed, with an error in a change of 21% (23% among films), against a bar of 11% and 64% for predicting no change", "least_change_taken_as_resolved": "26%"}, "refractive index": {"bar": "missed, with an error in a change of 4.1% among films, against a bar of 3.5% and 19% for predicting no change", "least_change_taken_as_resolved": "7%"}, "dielectric constant κ": {"bar": "missed, with an error in a change of 37% (45% among films), against a bar of 15% and 90% for predicting no change", "least_change_taken_as_resolved": "45%"}, "Tauc gap": {"bar": "missed, with an error in a change of 23%, against a bar of 9% and 39% for predicting no change", "least_change_taken_as_resolved": "26%"}, "mean bond length": {"bar": "missed, with an error in a change of 2.7% among films, against a bar of 2% and 22% for predicting no change", "least_change_taken_as_resolved": "4%"}, "mean coordination number": {"bar": "missed, with an error in a change of 13% (15% among films), against a bar of 10% and 69% for predicting no change", "least_change_taken_as_resolved": "17%"}}}, "density_g_per_cm3": {"mean": 3.282, "standard_error": 0.039, "cells": 6}, "youngs_modulus_gpa": {"mean": 128.782, "standard_error": 7.36, "cells": 6}, "refractive_index": {"mean": 1.826, "standard_error": 0.009, "cells": 4}, "static_dielectric_constant": {"mean": 8.616, "standard_error": 0.176, "cells": 4}, "tauc_gap_ev": {"mean": 4.66, "standard_error": 0.124, "cells": 4}, "mean_coordination": {"mean": 4.543, "standard_error": 0.039, "cells": 6}, "mean_bond_length_angstrom": {"mean": 2.016, "standard_error": 0.013, "cells": 6}, "formation_energy_ev_per_atom": {"mean": -1.884, "standard_error": 0.012, "cells": 6}, "reuss_lower_bound_on_youngs_modulus_gpa": 120.594, "neighbours": {"Ba": {"N": {"number": 4.6, "median_distance_angstrom": 2.961}, "O": {"number": 3.457, "median_distance_angstrom": 2.946}}, "N": {"Ba": {"number": 0.789, "median_distance_angstrom": 2.961}, "Si": {"number": 2.652, "median_distance_angstrom": 1.729}}, "O": {"Ba": {"number": 0.791, "median_distance_angstrom": 2.946}, "Si": {"number": 1.954, "median_distance_angstrom": 1.648}}, "Si": {"N": {"number": 2.552, "median_distance_angstrom": 1.729}, "O": {"number": 1.41, "median_distance_angstrom": 1.648}}}, "spectrum": {"note": "Near and below the gap it includes the defect states that so fast a quench leaves.", "photon_energy_ev": [3.7, 4.2, 4.7, 5.2, 5.7, 6.2, 6.7, 7.2, 7.7], "epsilon_2": [0.01, 0.026, 0.056, 0.149, 0.369, 0.698, 1.123, 1.615, 2.081]}, "notes_on_the_results": {"remarks": ["HSE06's highest filled and lowest empty levels at Γ, which may be a defect's, lie 3.41, 4.74, 4.15, 2.91 eV apart in the cells. It puts the six levels on each side of the gap 0.92 eV further apart, on average, than r²SCAN does.", "Tauc's line is fitted to the cells' mean r²SCAN spectrum of independent electrons, raised by that much, where α is 30,000 to 200,000 cm⁻¹. α first reaches 10,000 cm⁻¹ at 4.90 eV and 100,000 cm⁻¹ at 6.20 eV.", "The cells' own indices are 1.822, 1.850, 1.809, 1.823, and those cells' mean density is 3.305 g/cm³."]}, "run_times": ["melt and quench on the learned potential PET-MAD-S 1.6 (with VASP's single points, to correct its pressure), 6 runs (100 to 103 atoms): 7,738 to 10,565 s each on 4 vCPUs (AMD EPYC).", "r²SCAN+rVV10 relaxation in VASP, 6 runs (100 to 103 atoms): 206 to 799 s each on 16 vCPUs (AMD EPYC, Intel Xeon).", "r²SCAN response to a field in VASP, 4 runs (100 to 103 atoms): 1,222 to 1,851 s each on 16 vCPUs (AMD EPYC).", "r²SCAN+rVV10 force constants in VASP, 4 runs (100 to 103 atoms): 320 to 706 s each on 16 vCPUs (AMD EPYC).", "r²SCAN+rVV10 elastic constants in VASP, 6 runs (100 to 103 atoms): 671 to 1,185 s each on 16 vCPUs (AMD EPYC, Intel Xeon).", "HSE06 levels in VASP, 4 runs (100 to 103 atoms): 178 to 261 s each on 16 vCPUs (AMD EPYC, Intel Xeon).", "r²SCAN optical spectrum in VASP, 4 runs (100 to 103 atoms): 519 to 590 s each on 16 vCPUs (AMD EPYC, Intel Xeon)."]}